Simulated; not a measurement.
{"formula": "Ag3SiF8", "space_group": "C222", "property": "relaxed structure and formation energy", "method": {"name": "r²SCAN", "program": "dft", "known_error": "On oxides and halides in our tests, it missed measured formation enthalpies by 0.07 eV per atom and volumes by 1% on average. Its competing phases and elements may have used any of our builds. Put on one zero, their energies agreed within 0.13 meV per atom in nine of ten, but about one magnetic run in fifty ended in another state."}, "notes": ["The hull is built from a list of measured and predicted phases of these elements, in the same method. Most of those were relaxed by a learned potential and then loosely by DFT, which in a few left the potential's cell as it was.", "In our tests the cohesive energies of 22 transition metals missed by 0.4 eV per atom on average, and a compound carries its elements' errors in proportion.", "The states at the Fermi level are averaged over about 0.1 eV.", "A label such as Ag1 counts that element's sites, in the structure's order.", "The formation energy is relative to fcc Ag, diamond Si and F₂ molecules.", "Our list of phases has no other structure of this formula, so none was compared.", "Without a U, r²SCAN can turn an insulating oxide or halide with moments into a metal.", "r²SCAN can give a metal moments that are too large, or that the real one lacks, and can choose the wrong order."], "caution": "Some of these results are doubtful; see the notes after them.", "structure": {"cell": {"a": 5.55, "b": 10.488, "c": 6.731}, "sites": [["Ag", "2a", 0, 0, 0], ["Ag", "4k", 0.25, 0.25, 0.7534], ["Si", "2d", 0, 0, 0.5], ["F", "4g", 0, 0.206, 0], ["F", "4h", 0, 0.1652, 0.5], ["F", "8l", 0.2143, 0.0032, 0.6771]], "relaxed_in": "r²SCAN", "before_relaxation": {"source": "a calculated one from the Alexandria database", "space_group": "C222", "cell": {"a": 5.636, "b": 10.823, "c": 6.819}, "sites": [["Ag", "2a", 0, 0, 0], ["Ag", "4k", 0.25, 0.25, 0.7527], ["Si", "2d", 0, 0, 0.5], ["F", "4g", 0, 0.2014, 0], ["F", "4h", 0, 0.163, 0.5], ["F", "8l", 0.214, 0.0036, 0.677]]}}, "values": {"formation_energy_eV_per_atom": -2.117, "energy_above_hull_meV_per_atom": 63, "cohesive_energy_eV_per_atom": 3.81, "band_gap_eV": 0.0, "states_at_fermi_level_per_eV_per_atom": 0.4, "unenhanced_sommerfeld_coefficient_mJ_per_K2_per_mol_of_atoms": 0.95, "density_g_per_cm3": 4.27, "volume_Å3_per_atom": 16.33, "magnetic_order": "ferromagnetic", "kind_of_order_is_decided_in_this_method": false, "net_moment_μB_per_formula_unit": 1.0, "dimensions_of_bonding": 3, "is_polar": false, "nearest_neighbours_Å": {"Si–F": 1.68, "Ag–F": 2.16}, "neighbours": {"Ag1": "6 F (2 at 2.16 and 4 at 2.48 Å, the nearest two 180° apart)", "Ag2": "6 F (2 at 2.21, 2 at 2.37 and 2 at 2.65 Å)", "Si": "6 F (4 at 1.68 and 2 at 1.73 Å) [SiF₆ octahedron]", "F1": "3 Ag (1 at 2.16 and 2 at 2.21 Å)", "F2": "1 Si at 1.73 Å and 2 Ag at 2.37 Å", "F3": "1 Si at 1.68 Å and 2 Ag at 2.48 and 2.65 Å"}, "shortest_distances_of_other_pairs_Å": {"Ag–Si": 3.37, "Ag–Ag": 3.4}, "lowest_mixture_of_other_formulas": [{"formula": "Ag2SiF6", "space_group": "C2/m", "share_of_atoms": 0.75, "formation_energy_eV_per_atom": -2.465, "structure_is_from": "Alexandria"}, {"formula": "AgF2", "space_group": "Pbca", "share_of_atoms": 0.25, "formation_energy_eV_per_atom": -1.328, "structure_is_from": "the Materials Project"}], "energy_above_that_mixture_meV_per_atom": 63}, "notes_on_the_results": {"notes": ["DFT reaches this structure both by itself and after a learned potential has taken the relaxation's first steps. No distortion of lower symmetry was looked for, except any that an order of spins or orbitals brings, so the crystal may be unstable against one.", "In a separate calculation of its elastic constants at 0 K, a strain lowered the structure's energy, so it came out mechanically unstable. These values are for it undistorted.", "Through its 6 F, Ag1 shares edges with 4 Ag and 2 Si. Through its 6 F, Ag2 shares edges with 2 Ag and 2 Si, and corners with 4 Ag (Ag–F–Ag 136 to 156°). Through its 6 F, Si shares edges with 6 Ag.", "The magnetic order is undecided, since the lowest states are too close to rank with confidence.", "Its Fermi level lies about 0.5 eV below a gap of about 2.1 eV, with 1 hole between them for every 12 atoms."]}, "run_times": {"relaxation_and_ground_state": ["The learned potential PET-MAD, first guess at the structure, which DFT may not use (12 atoms): 16 s on 4 vCPUs (AMD EPYC).", "r²SCAN single point, 7 runs (12 atoms): from 19 s (144 k-points, light settings) to 33 s (144 k-points, spin-polarised, light settings) on 4 vCPUs (AMD EPYC), summing to 3.0 min.", "r²SCAN single point, 10 runs (spin-polarised): from 12 s (12 atoms, 144 k-points, light settings) to 49 s (24 atoms, 90 k-points, light settings) on 16 vCPUs (AMD EPYC), summing to 3.6 min.", "r²SCAN relaxation, 2 runs (12 atoms, spin-polarised): 15 s (72 k-points, 5 steps) and 75 s (240 k-points, 8 steps) on 16 vCPUs.", "r²SCAN single point with band energies, 2 runs (12 atoms, 480 k-points, spin-polarised): 21 s (bands at 4 k-points) and 50 s (bands at 207 k-points) on 16 vCPUs (AMD EPYC).", "Together these used 1.9 vCPU-hours."]}}